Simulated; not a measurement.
{"material": "amorphous SiO₂/largely crystalline HfO₂ with an oxide layer of 75% Eu and 25% U", "family": "dipole layers between amorphous silica and largely crystalline hafnia", "design": {"dopant": "Eu", "codopant": "U", "share": 25}, "added_cations_1e14_per_cm2": {"Eu": 5.44, "U": 1.81}, "method": "Learned potentials made this structure. NEP89 quenched the two films, and PET-MAD relaxed them, and then, with every mass set to 25 u, melted the middle of the stack at 5000 K, held it at 3200 K for 4.5 ps, cooled it to 1400 K in 9 ps and then to 100 K, and relaxed it. r²SCAN in VASP at 420 eV (PAW, Γ point, dipole correction) then relaxed it for up to 12 steps, towards 0.12 eV/Å. Atoms tagged 0 stayed where the potentials put them, and those tagged 2 moved as one body. A threshold shift is the vacuum step of a blank, which is the same stack with a layer of HfO₂, less this stack's. The learned potential is poor for open 4f shells, so it melted Y in place of Eu, and only the DFT relaxation tells the two apart. There Eu is trivalent, with its 4f electrons held in the core, so their levels are left out of the gap. Our DFT code has no PAW file of Eu, Gd or Yb with 4f in the core, so VASP calculated these cells. The undoped ones are our DFT code's.", "check_against_measurements": "This method missed its check: for six elements, differences between mean shifts were 0.32 V off, where 0.25 was allowed and predicting no change gives 0.44. That supports a large change's direction, and not its size. The other quantities are unchecked. No measured shift was compared for Eu. No measured shift was compared for U.", "limits": "There is no silicon channel, gate metal or fixed charge, and the layer was put at the interface by hand. The potentials have no explicit long-range electrostatics. PET-MAD's energies favour large dipoles more than r²SCAN's do, so it probably exaggerates differences between layers. The slab's free faces can set its gap. The melt's height is fixed by an assumed volume for each oxide, which the added thickness mostly repeats.", "note": "This is one small glass. Its step scatters from glass to glass by 0.6 to 1.2 V, depending on the layer, so only the mean of many is a prediction. A state's shares are of its weight inside VASP's PAW spheres, and another division would give other shares.", "zero_of_the_shifts": "The blank only adds HfO₂ to HfO₂, which should shift nothing, yet its vacuum step lies 0.26 ± 0.05 V from that of the stack with no layer, for an unknown cause. So the zero of these shifts is unsure by about that much, and those from the blank were mostly more negative than the measured ones.", "threshold_shift_of_all_cells_V": {"mean": -0.337, "standard_error": 0.071, "cells": 123, "mean_from_the_stack_with_no_layer": -0.099}, "r2SCAN": {"vacuum_step_hafnia_less_silica_eV": -1.091, "slab_gap_eV": 1.599, "highest_filled_state_shares": {"Si": 0.01, "O": 0.84, "Hf": 0.01, "Eu": 0.15, "U": 0.0}, "lowest_empty_state_shares": {"Si": 0.0, "O": 0.02, "Hf": 0.0, "Eu": 0.0, "U": 0.97}, "threshold_shift_V": 0.47, "largest_force_left_eV_per_angstrom": 0.482, "dopants": {"Eu": {"effective_coordination_number": 5.95, "oxygen_bond_angstrom": 2.347, "share_of_its_oxygens_on_Si": 0.52, "share_of_its_oxygens_on_Hf": 0.65}, "U": {"effective_coordination_number": 4.79, "oxygen_bond_angstrom": 2.033, "share_of_its_oxygens_on_Si": 0.2, "share_of_its_oxygens_on_Hf": 0.8}}, "Si_O_Si_bridges": 39, "oxygens_on_one_Si": 18, "O_O_bonds": 0}, "structure_from_the_learned_potentials": {"cell_angstrom": [10.5, 10.5, 30.0], "elements": "Si O O Si Si O O O O Si O O O Si O Si O Si O O O O Si O Si Si Si Si O O Si O O O Si Si Si Si O O O O Si O O O Si O O O O O O O O Si O O O O O O O O O Si O Si O Si O Si O O O Hf O O Hf O Hf Hf Hf O O Hf Hf O Hf O O O Hf O Hf O O O O O Hf Hf O O Hf O Hf O O O O O O Hf Hf O O Hf O O O O O Hf O Hf O O O Hf O Hf O O O Hf Hf O O Hf O O O O O O O Eu Eu O O Eu U O Eu O O Eu O O O Eu O O U O O", "tags": "01111010111010101101110001110011001101001000010100111111110111100010000121221121212121122221121111212221221111211112212212112222221221121211212111111111111111111111111", "positions_angstrom": [[6.169, 8.598, 8.602], [9.592, 9.397, 12.323], [10.1, 3.174, 9.916], [10.214, 0.065, 11.468], [7.734, 6.012, 17.115], [3.147, 6.063, 6.843], [1.857, 4.326, 11.37], [7.966, 6.501, 6.1], [5.353, 8.072, 9.899], [7.344, 7.252, 12.429], [7.305, 5.03, 15.86], [3.481, 0.656, 8.263], [7.02, 3.218, 19.101], [1.668, 5.991, 7.533], [5.696, 7.178, 12.323], [1.436, 3.488, 6.234], [5.338, 9.485, 16.932], [9.988, 2.637, 13.353], [7.749, 8.847, 8.793], [5.549, 7.512, 15.213], [5.038, 1.259, 10.273], [1.305, 10.194, 11.19], [9.06, 3.06, 6.58], [9.16, 4.525, 7.224], [2.323, 1.757, 8.45], [0.264, 4.234, 10.987], [3.38, 4.817, 11.782], [0.806, 7.054, 10.198], [2.502, 4.258, 5.221], [5.231, 5.897, 5.443], [8.76, 7.827, 9.559], [9.994, 3.995, 12.421], [0.892, 1.212, 8.972], [1.892, 6.64, 9.013], [4.561, 7.612, 11.223], [7.015, 2.268, 14.628], [6.396, 6.218, 6.587], [2.041, 9.009, 12.016], [6.425, 4.864, 7.524], [9.197, 1.808, 7.613], [7.684, 5.903, 13.257], [5.918, 7.503, 7.442], [6.14, 3.351, 6.947], [2.119, 2.193, 6.898], [5.834, 2.175, 8.017], [2.924, 2.698, 9.598], [3.899, 4.96, 5.87], [3.647, 8.855, 11.736], [10.445, 3.09, 5.639], [4.702, 3.563, 6.198], [3.61, 4.736, 13.393], [3.262, 1.775, 12.207], [10.414, 5.736, 10.519], [10.24, 1.366, 12.466], [3.708, 6.252, 11.098], [3.926, 2.31, 10.856], [4.508, 3.806, 11.157], [9.317, 0.612, 10.164], [7.493, 2.953, 6.064], [1.495, 7.548, 11.554], [8.002, 7.346, 10.937], [10.283, 8.298, 9.868], [6.541, 6.864, 17.761], [9.209, 6.753, 8.431], [0.376, 6.528, 6.612], [5.028, 0.92, 8.681], [7.552, 8.474, 13.492], [9.854, 1.72, 9.095], [5.696, 10.062, 8.181], [9.309, 6.097, 6.982], [1.32, 4.409, 7.594], [3.461, 4.403, 17.222], [7.4, 10.16, 22.962], [6.825, 0.764, 14.072], [2.146, 2.424, 24.727], [5.65, 3.796, 23.252], [5.738, 3.78, 21.174], [4.196, 8.2, 18.906], [3.902, 6.379, 24.355], [2.168, 1.023, 15.684], [2.15, 3.794, 23.254], [7.579, 1.992, 20.576], [9.149, 9.046, 23.254], [0.957, 2.858, 18.659], [5.652, 5.234, 24.778], [7.393, 4.991, 20.182], [9.233, 10.012, 17.819], [7.398, 7.634, 22.77], [0.402, 6.381, 24.355], [0.397, 7.633, 22.77], [9.15, 7.675, 24.728], [5.588, 8.96, 21.112], [0.863, 2.466, 16.538], [5.651, 10.484, 24.777], [0.167, 7.718, 20.509], [3.192, 5.69, 20.346], [0.491, 6.052, 19.502], [8.242, 1.15, 18.759], [2.147, 7.674, 24.73], [2.077, 8.433, 21.015], [2.149, 9.045, 23.256], [7.401, 6.38, 24.354], [3.894, 7.633, 22.771], [8.279, 5.017, 18.288], [0.4, 1.131, 24.352], [0.4, 10.158, 22.964], [1.754, 4.625, 19.479], [6.001, 6.474, 20.524], [2.825, 1.044, 20.174], [9.775, 1.306, 16.818], [0.396, 2.382, 22.768], [8.701, 6.514, 20.551], [8.084, 9.533, 15.997], [8.365, 2.864, 17.53], [7.428, 8.044, 20.621], [9.15, 10.484, 24.778], [3.893, 2.382, 22.768], [4.696, 7.432, 17.088], [0.401, 4.91, 22.965], [2.15, 10.483, 24.778], [9.548, 1.247, 20.928], [5.647, 2.425, 24.723], [10.195, 8.37, 18.64], [4.014, 7.376, 20.702], [2.152, 5.232, 24.779], [3.9, 1.131, 24.353], [9.147, 2.425, 24.724], [3.9, 4.909, 22.964], [5.647, 7.675, 24.726], [9.15, 3.796, 23.252], [0.649, 2.882, 14.443], [7.4, 1.132, 24.351], [3.899, 10.158, 22.964], [7.494, 9.236, 18.998], [0.434, 9.266, 16.166], [5.649, 9.046, 23.253], [4.163, 2.714, 20.515], [7.395, 2.385, 22.767], [8.694, 3.702, 21.073], [2.36, 9.595, 15.391], [9.151, 5.234, 24.778], [9.188, 8.97, 21.199], [7.401, 4.911, 22.962], [5.595, 1.28, 20.35], [2.809, 7.947, 16.447], [5.697, 3.128, 14.233], [0.222, 6.783, 14.708], [5.644, 5.402, 14.376], [0.661, 7.107, 17.014], [2.193, 5.371, 17.61], [8.488, 2.818, 14.053], [9.74, 8.689, 14.357], [0.896, 1.322, 20.462], [0.439, 0.196, 18.964], [5.473, 10.028, 19.064], [9.902, 3.895, 16.525], [4.56, 5.365, 16.546], [9.329, 5.2, 14.719], [7.081, 2.196, 16.241], [8.975, 6.818, 16.468], [3.776, 3.627, 18.676], [3.408, 2.467, 14.187], [1.666, 9.192, 13.591], [2.158, 3.359, 21.091], [6.244, 9.505, 15.014], [2.866, 3.346, 16.186], [4.338, 9.99, 14.548]]}, "structure_after_r2SCAN": {"cell_angstrom": [10.5, 10.5, 30.0], "elements": "Si O O Si Si O O O O Si O O O Si O Si O Si O O O O Si O Si Si Si Si O O Si O O O Si Si Si Si O O O O Si O O O Si O O O O O O O O Si O O O O O O O O O Si O Si O Si O Si O O O Hf O O Hf O Hf Hf Hf O O Hf Hf O Hf O O O Hf O Hf O O O O O Hf Hf O O Hf O Hf O O O O O O Hf Hf O O Hf O O O O O Hf O Hf O O O Hf O Hf O O O Hf Hf O O Hf O O O O O O O Eu Eu O O Eu U O Eu O O Eu O O O Eu O O U O O", "tags": "01111010111010101101110001110011001101001000010100111111110111100010000121221121212121122221121111212221221111211112212212112222221221121211212111111111111111111111111", "positions_angstrom": [[6.169, 8.598, 8.602], [9.638, 9.374, 12.245], [10.138, 3.199, 9.873], [10.269, 0.096, 11.478], [7.907, 6.324, 16.964], [3.147, 6.063, 6.843], [1.897, 4.358, 11.352], [7.966, 6.501, 6.1], [5.367, 8.091, 9.902], [7.389, 7.382, 12.38], [7.562, 5.0, 15.994], [3.481, 0.656, 8.263], [7.378, 3.779, 18.933], [1.668, 5.991, 7.533], [5.756, 7.131, 12.274], [1.436, 3.488, 6.234], [5.519, 9.776, 16.75], [10.098, 2.686, 13.356], [7.749, 8.847, 8.793], [5.486, 7.854, 15.024], [5.029, 1.271, 10.271], [1.359, 10.248, 11.171], [9.06, 3.06, 6.58], [9.16, 4.525, 7.224], [2.323, 1.757, 8.45], [0.313, 4.258, 10.934], [3.418, 4.849, 11.765], [0.836, 7.098, 10.196], [2.502, 4.258, 5.221], [5.231, 5.897, 5.443], [8.797, 7.857, 9.529], [10.041, 3.994, 12.361], [0.892, 1.212, 8.972], [1.892, 6.64, 9.013], [4.586, 7.61, 11.214], [7.137, 2.42, 14.583], [6.396, 6.218, 6.587], [2.095, 9.067, 12.011], [6.425, 4.864, 7.524], [9.197, 1.808, 7.613], [7.85, 6.165, 13.331], [5.918, 7.503, 7.442], [6.14, 3.351, 6.947], [2.119, 2.193, 6.898], [5.834, 2.175, 8.017], [2.931, 2.724, 9.571], [3.899, 4.96, 5.87], [3.708, 8.862, 11.773], [10.445, 3.09, 5.639], [4.702, 3.563, 6.198], [3.711, 4.847, 13.358], [3.239, 1.821, 12.182], [10.449, 5.778, 10.532], [10.306, 1.338, 12.571], [3.722, 6.274, 11.042], [3.922, 2.34, 10.838], [4.534, 3.82, 11.138], [9.334, 0.662, 10.216], [7.493, 2.953, 6.064], [1.523, 7.614, 11.549], [8.053, 7.392, 10.911], [10.322, 8.334, 9.811], [6.633, 7.155, 17.456], [9.209, 6.753, 8.431], [0.376, 6.528, 6.612], [5.028, 0.92, 8.681], [7.465, 8.713, 13.331], [9.854, 1.72, 9.095], [5.696, 10.062, 8.181], [9.309, 6.097, 6.982], [1.32, 4.409, 7.594], [3.65, 4.675, 17.104], [7.728, 10.662, 22.796], [6.859, 0.987, 13.866], [2.474, 2.927, 24.561], [5.978, 4.298, 23.086], [6.072, 4.264, 21.008], [4.496, 8.678, 18.777], [4.23, 6.882, 24.189], [2.205, 1.246, 15.743], [2.478, 4.297, 23.088], [7.871, 2.522, 20.415], [9.477, 9.549, 23.088], [1.214, 3.248, 18.645], [5.98, 5.737, 24.612], [7.772, 5.516, 20.078], [9.422, 10.393, 17.673], [7.726, 8.137, 22.604], [0.73, 6.884, 24.189], [0.725, 8.136, 22.604], [9.478, 8.178, 24.562], [5.934, 9.463, 20.946], [1.055, 2.787, 16.525], [5.98, 10.987, 24.611], [0.478, 8.209, 20.388], [3.534, 6.189, 20.133], [0.843, 6.531, 19.412], [8.339, 1.537, 18.636], [2.475, 8.177, 24.564], [2.398, 8.934, 20.869], [2.477, 9.548, 23.09], [7.73, 6.883, 24.188], [4.222, 8.136, 22.605], [8.674, 5.692, 18.25], [0.728, 1.634, 24.186], [0.728, 10.661, 22.798], [2.073, 5.075, 19.402], [6.351, 6.982, 20.345], [3.116, 1.517, 20.032], [9.902, 1.718, 16.742], [0.724, 2.885, 22.602], [9.062, 7.019, 20.522], [8.137, 9.878, 15.836], [8.465, 3.273, 17.289], [7.765, 8.534, 20.504], [9.478, 10.987, 24.612], [4.221, 2.885, 22.603], [4.803, 7.773, 16.995], [0.73, 5.413, 22.799], [2.478, 10.986, 24.612], [9.825, 1.756, 20.739], [5.975, 2.928, 24.557], [10.393, 8.783, 18.53], [4.359, 7.857, 20.553], [2.481, 5.735, 24.613], [4.228, 1.634, 24.187], [9.475, 2.928, 24.558], [4.228, 5.412, 22.798], [5.976, 8.178, 24.56], [9.478, 4.299, 23.086], [0.722, 3.087, 14.439], [7.729, 1.635, 24.185], [4.227, 10.661, 22.798], [7.788, 9.541, 18.765], [0.442, 9.573, 16.095], [5.977, 9.549, 23.088], [4.476, 3.164, 20.434], [7.723, 2.888, 22.601], [9.035, 4.198, 20.937], [2.361, 9.843, 15.372], [9.479, 5.737, 24.612], [9.51, 9.497, 21.039], [7.729, 5.414, 22.796], [5.918, 1.788, 20.246], [2.878, 8.278, 16.476], [5.865, 3.33, 14.191], [0.533, 6.917, 14.708], [5.697, 5.559, 14.324], [0.738, 7.275, 17.003], [2.356, 5.61, 17.467], [8.628, 2.908, 14.089], [9.776, 8.751, 14.34], [1.178, 1.768, 20.319], [0.656, 0.635, 18.828], [5.83, 10.547, 18.853], [10.156, 4.276, 16.539], [4.687, 5.692, 16.413], [9.627, 5.319, 14.572], [7.155, 2.248, 16.19], [8.975, 7.181, 16.087], [4.037, 4.016, 18.583], [3.678, 2.392, 14.201], [1.76, 9.326, 13.578], [2.485, 3.838, 20.974], [6.284, 9.767, 14.846], [3.087, 3.544, 16.128], [4.324, 10.517, 14.543]]}, "run_times": ["melt and quench of 2 cells with the learned potential PET-MAD, 64 runs (167 atoms): 3,577 to 6,317 s each on 4 vCPUs (AMD EPYC, Intel Xeon).", "r²SCAN relaxation in VASP, 128 runs (167 atoms): 1,064 to 16,756 s each on 16 vCPUs (AMD EPYC, Intel Xeon).", "HSE06 single point in VASP, 4 runs (167 atoms): 1,799 to 2,546 s each on 16 vCPUs (AMD EPYC)."]}